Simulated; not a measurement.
{"step": "SiCl2SiCl3* → SiCl3* + SiCl2*", "face": "TiSi(210)", "about": "Part of a network of reactions for the thermal atomic layer deposition of TiSi on itself. The slab was cut from the crystal at rev-vdW-DF2's lattice (a = 6.520, b = 3.632, c = 4.994 Å), and is 8.2 Å thick, with its lowest 56% of atoms held and Si outermost. In rev-vdW-DF2 it had the lowest surface energy of 38 endings of 9 low-index faces that aren't polar, each in its smallest cell, at chemical potentials midway between those of the film's equilibria with its two neighbouring solids. In rev-vdW-DF2's tests of this slab with Cl, CO and an adatom, a finer k-mesh than the energies' moved an energy of adsorption by up to 0.005 eV (0.3%), a wider cell (where the site was the same) by 0.006 eV (0.4%), and more held layers by 0.03 eV (1.6%), where the percentages are of those energies' mean size.", "method": "Plane-wave PAW DFT in our DFT code. rev-vdW-DF2 made the structures and vibrations, from starts that learned potentials proposed, and r²SCAN+rVV10, optB88-vdW and RPBE are single points on those structures. optB88-vdW is close kin to rev-vdW-DF2, so their agreement shows little, and RPBE has no dispersion, so it binds large fragments too weakly. A star marks what is adsorbed. Each fragment is alone in its cell on a clean face, where a film that grows is crowded and rough. Energies are electronic, with no zero-point energy unless they say so. The slab is Ti32Si32, with its lowest 36 atoms held, in a cell of 0.97 nm² by 27.5 Å, with a dipole correction. Its k-mesh is 2×2 shifted for structures and 3×3 shifted for energies, which are extrapolated from a Gaussian smearing of 0.2 eV. Each energy had a search for lower electronic states. rev-vdW-DF2's also tested for a magnet, and the other methods have spin only where it found one. Wavenumbers are with the slab held still, so by the reduced mass the stretch of a bond to one of its atoms is too low, by up to about half where that atom is much the lighter. Reactants and products are each at their lowest found, and apart, from runs that aren't among those timed here. Atoms count as bonded within 1.22 times the sum of their covalent radii plus 0.1 Å, and hollows of different stacking aren't told apart.", "search": "The learned potential PET-MAD began 18 scans and 40 guesses with the bonds half made, and refined the lowest, which it also tried at 24 other places. Another learned potential climbed from 32 copies of the lowest tops. DFT tried 3 of the lowest paths, and a lower one may exist. Moves between sites and conformers are taken to be faster than the step. One calculator jumped between all these structures, which is the likely cause of any warning on its trajectory's energy.", "known_errors": ["Against 15 barriers of small molecules on Ru, Rh, Ir and NiAl, derived from measurements (three are those of functionals that match molecular beams, one of them RPBE), the mean absolute error was 0.41 eV (46% of the mean size) in rev-vdW-DF2, 0.50 (55%) in r²SCAN+rVV10, 0.35 (39%) in optB88-vdW and 0.16 (18%) in RPBE. On average rev-vdW-DF2 put the 7 from the gas 0.56 eV (77%) too low, the 5 splittings on the surface 0.29 eV (31%) too low and the 3 recombinations 0.28 eV (22%) too high. In rev-vdW-DF2, 29 differences between them of over 0.2 eV (0.87 on average) were 58% off, and 86% had the right sign. So rev-vdW-DF2 missed our pass mark (0.2 eV and 25%, with differences under 50% off and 85% right in sign). RPBE met it. Trends between faces are barely tested. No measured case had a halogen, a precursor or a large ligand, or was on Mo or a silicide.", "A random 162 steps were searched again on PET-MAD alone, about three times as hard and from another seed. In rev-vdW-DF2 its top was over 0.1 eV lower (about 14% of a typical barrier) in 24, and that much higher in 11. Only 10 of the lower ones were converged saddles that lead to the products, and those were at most 0.5 eV lower.", "As a test of the program alone, VASP made r²SCAN+rVV10 single points on the same structures for 1099 steps of smaller fragments without spin. Its barriers differed from our DFT code's by a mean 0.004 eV (0.6% of their mean size), and by at most 0.03."], "outcome": "The top is a saddle that was converged on DFT's forces, with a negative curvature along its mode. DFT relaxations from its two sides gave the structures before and after it. Those could stop at 0.05 eV/Å, so either may be a shelf and no true minimum.", "top_above_the_reactants_eV": {"rev-vdW-DF2": 0.53, "r²SCAN+rVV10": 0.63, "optB88-vdW": 0.65, "RPBE": 0.91, "range": "0.38 eV, 56% of their mean size (0.12 eV without RPBE)"}, "reaction_energy_eV": {"rev-vdW-DF2": -0.59, "r²SCAN+rVV10": -0.41, "optB88-vdW": -0.5, "RPBE": -0.27, "range": "0.32 eV, 72% of their mean size (0.18 eV without RPBE)", "signs": "agree"}, "rates": {"about": "By transition-state theory, at kT/h over the highest in free energy of the top and the two sides, with no tunnelling, diffusion or count of equivalent paths. Where two fragments meet, a constant is per site, and is to be multiplied by both coverages. The adsorbate's atoms vibrate harmonically on a rigid slab, with imaginary modes and those under 50 cm⁻¹ raised to that, which understates the entropy of what is loosely bound.", "°C": [200, 300, 400], "forward": {"rev-vdW-DF2_zero_point_change_to_the_top_eV": -0.03, "rev-vdW-DF2_prefactor_over_the_top_at_300_°C_per_s": "1.9e+12", "log10_rate_constant_per_s": {"rev-vdW-DF2": [6.8, 7.8, 8.5], "r²SCAN+rVV10": [5.8, 6.9, 7.7], "optB88-vdW": [5.6, 6.8, 7.6], "RPBE": [2.9, 4.5, 5.7], "range": [3.9, 3.3, 2.8], "range_without_RPBE": [1.2, 1.0, 0.9]}}, "backward": {"rev-vdW-DF2_zero_point_change_to_the_top_eV": 0.0, "rev-vdW-DF2_prefactor_over_the_top_at_300_°C_per_s": "2.1e+12", "log10_rate_constant_per_s": {"rev-vdW-DF2": [0.3, 2.4, 3.9], "r²SCAN+rVV10": [1.2, 3.1, 4.5], "optB88-vdW": [0.0, 2.1, 3.7], "RPBE": [-0.2, 2.0, 3.5], "range": [1.4, 1.1, 1.0], "range_without_RPBE": [1.2, 1.0, 0.8]}}}, "in_rev-vdW-DF2": {"apart": {"SiCl2SiCl3*": "Cl to 1 Ti (×3); Si to 1 Ti", "SiCl3*": "Cl to 1 Ti (×2); Si to 1 Ti", "SiCl2*": "Cl to 1 Ti (×2); Si to 1 Si and 3 Ti"}, "along_the_path": {"before": {"eV_against_the_top_on_the_structures_mesh": -0.13, "parting_Si2–Si4_Å": 2.83, "bonded": "Cl to 1 Ti (×4); Si to 2 Si and 2 Ti; Si to 1 Ti"}, "top": {"eV_against_the_top_on_the_structures_mesh": 0.0, "parting_Si2–Si4_Å": 3.47, "bonded": "Cl to 1 Ti (×4); Si to 2 Si and 1 Ti; Si to 1 Ti"}, "after": {"eV_against_the_top_on_the_structures_mesh": -0.31, "parting_Si2–Si4_Å": 4.25, "bonded": "Si to 2 Si and 1 Ti; Cl to 1 Ti (×3); Si to 1 Ti"}}, "at_the_top": {"bonds_to_the_slab_Å": {"Cl1–Ti(s)": [2.82], "Si2–Si(s)": [2.33, 2.36], "Si2–Ti(s)": [2.7], "Cl3–Ti(s)": [2.7], "Si4–Ti(s)": [2.54], "Cl5–Ti(s)": [2.54], "Cl7–Ti(s)": [2.57]}, "own_bonds_Å": {"Cl1–Si2": 2.17, "Si2–Cl3": 2.16, "Si4–Cl5": 2.27, "Si4–Cl6": 2.11, "Si4–Cl7": 2.26}, "bader_charge_e": -1.32, "bader_charges_e": {"Cl1": -0.71, "Si2": 0.86, "Cl3": -0.72, "Si4": 1.34, "Cl5": -0.7, "Cl6": -0.71, "Cl7": -0.7}, "work_function_eV": {"clean": 4.59, "with_it": 5.06}, "d_band_centre_of_the_bonded_atoms_when_clean_eV": 1.01, "largest_move_of_a_slab_atom_Å": 0.38, "wavenumbers_cm-1": "16i 48 58 69 78 93 94 134 143 150 159 171 179 192 213 226 304 329 396 436 470", "structure_Å": "Cl1 0.00 0.00 2.44; Si2 0.01 -1.81 1.25; Cl3 1.59 -2.95 2.18; Si4 -1.91 -4.67 1.69; Cl5 -3.98 -3.86 2.13; Cl6 -1.13 -4.16 3.58; Cl7 -2.23 -6.85 2.21; Ti(s) -0.30 0.34 -0.34; Si(s) 0.31 -2.23 -1.02; Si(s) -2.01 -1.70 0.02; Ti(s) 1.93 -4.02 -0.28; Ti(s) -1.23 -4.28 -0.73; Ti(s) -4.15 -3.03 -0.26; Ti(s) -1.83 -7.39 -0.27"}}, "run_times": ["a search for a fragment's poses with the learned potential PET-MAD (71 atoms): 513 s on 16 vCPUs (Intel Xeon).", "a search for a step's saddles with the learned potential PET-MAD (71 atoms): 1,540 s on 16 vCPUs (Intel Xeon).", "rev-vdW-DF2 search for a saddle and its ends in our DFT code, with the learned potential PET-MAD choosing the steps, 2 runs (71 atoms): 485 to 2,121 s each on 16 vCPUs (Intel Xeon).", "rev-vdW-DF2 relaxation of a slab in our DFT code (64 atoms): 52 s on 16 vCPUs (Intel Xeon).", "rev-vdW-DF2 single point on a slab in our DFT code, with a search for lower electronic states, 3 runs (64 to 71 atoms): 33 to 377 s each on 16 vCPUs (AMD EPYC, Intel Xeon).", "r²SCAN+rVV10 single point on a slab in our DFT code, with a search for lower electronic states, 2 runs (64 to 71 atoms): 89 to 98 s each on 16 vCPUs (AMD EPYC).", "optB88-vdW single point on a slab in our DFT code, with a search for lower electronic states, 2 runs (64 to 71 atoms): 43 to 59 s each on 16 vCPUs (Intel Xeon).", "RPBE single point on a slab in our DFT code, with a search for lower electronic states, 2 runs (64 to 71 atoms): 33 to 66 s each on 16 vCPUs (AMD EPYC, Intel Xeon).", "searches for saddles and their ends with a learned potential, and not DFT (71 atoms): 27 s on one shared H100.", "rev-vdW-DF2 force constants of an adsorbate by finite differences in our DFT code, 2 runs (71 atoms): 170 to 256 s each on 16 vCPUs (AMD EPYC)."]}